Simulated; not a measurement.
{"formula": "AuIn6Sn2", "space_group": "P-62m", "property": "Mössbauer parameters", "of": {"nucleus": "119Sn"}, "method": {"name": "r²SCAN", "program": "dft", "known_error": "In our tests its isomer shifts missed 27 measured ones by 0.12 mm/s on average, and its splittings were typically a quarter off, and too large for tin(II)."}, "notes": ["The parameters are for atoms at rest. Velocities are for the γ ray of 23.87 keV. The splitting has the sign of eQVzz, for the excited level's tabulated quadrupole moment Q of −132 mb (Stone, IAEA, INDC(NDS)-0833, 2021).", "The isomer shift is against CaSnO₃ or SnO₂, from the density at the nucleus by a straight line that is fitted to the measured shifts of 27 sites. How well it ranks similar crystals hasn't been tested.", "Spin–orbit coupling is left out, which can move the gradients at and beside Au, In and Sn. In our tests it moved some heavy elements' by next to nothing, and Bi's in Bi₂Se₃ by over half.", "The remaining notes are on the crystal's structure and ground state.", "r²SCAN puts grey tin, the reference for Sn, about 0.1 eV per atom too far below white tin, the metal (against the real difference in Mehl et al., arXiv:2010.07168). So a metal's formation energy can be about 0.1 eV too high for each Sn atom, as our fit to measured intermetallics also finds, with a wide scatter. That changes its energy above the hull only where elemental Sn is a competing phase."], "values": {"sites": {"Sn": {"isomer_shift_mm_per_s": 2.46, "quadrupole_splitting_mm_per_s": -0.25, "Vzz_1e21_V_per_m2": 3.07, "asymmetry": 0, "Vzz_axis": "along c"}}}, "structure": {"cell": {"a": 7.855, "c": 4.352}, "sites": [["Au", "1a", 0, 0, 0], ["In", "3f", 0.3847, 0, 0], ["In", "3g", 0.7541, 0, 0.5], ["Sn", "2d", "1/3", "2/3", 0.5]], "relaxed_in": "r²SCAN", "starting_structure": "a calculated one from the Alexandria database"}, "ground_state": {"method": "r²SCAN", "program": "dft", "energy_above_hull_meV_per_atom": 61, "magnetic_order": "none"}, "notes_on_the_results": {"notes": ["At Sn, a coarser mesh of k-points changes the quadrupole splitting by 0.01 mm/s.", "By Löwdin's projections, Sn's valence shell holds 1.42 s and 2.55 p electrons, of which the p orbital along the axis of Vzz holds 0.84 electrons, and the two across it 0.85 each on average. These counts move charge from anions to cations, so they compare only between sites with like neighbours, and to about 0.03 electron. In our tests an imbalance of under 0.2 electron followed the gradient poorly. In a few test crystals an s electron was worth about +3.6 mm/s of shift, and a p electron −0.4."]}, "run_times": {"this_property": ["r²SCAN single point with electric field gradients (9 atoms, 2,299 k-points): 26 s on 16 vCPUs (Intel Xeon).", "r²SCAN single point with electric field gradients (9 atoms, 960 k-points): 34 s on 4 vCPUs (AMD EPYC).", "r²SCAN single point (9 atoms, 588 k-points): 49 s on 4 vCPUs (AMD EPYC).", "Together these used 12 vCPU-minutes."]}}